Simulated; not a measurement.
{"formula": "RaSr2As2", "space_group": "P-3m1", "property": "electric field gradients and quadrupole couplings", "method": {"name": "r²SCAN+rVV10", "program": "dft", "known_error": "In our tests on 74 crystals, 83 quadrupole couplings of various elements lay typically 10% from the measured ones, and within 25% four times in five, though small ones can be far off."}, "notes": ["The gradients are for atoms at rest. Vzz is the tensor's principal value of largest size. A coupling is the size of eQVzz/h, for the isotope's tabulated quadrupole moment Q (Stone, IAEA, INDC(NDS)-0833, 2021).", "We haven't compared a gradient at Ra with measurement, so the known error doesn't cover it.", "The values leave out spin–orbit coupling.", "The remaining notes are on the crystal's structure and ground state.", "Nearly all the compounds of Ra from which the hull is built are copies of like elements' compounds, so a missing competing phase is likelier than usual.", "The gap in r²SCAN+rVV10 is typically 20 to 30% too narrow, by our tests."], "values": {"sites": {"Ra": {"Vzz_1e21_V_per_m2": 1.33, "asymmetry": 0.0}, "Sr": {"Vzz_1e21_V_per_m2": 3.62, "asymmetry": 0.0, "isotope": "87Sr", "quadrupole_coupling_size_MHz": 26.7, "highest_NQR_line_MHz": 4.45}, "As": {"Vzz_1e21_V_per_m2": 1.9, "asymmetry": 0.0, "Vzz_axis": "along c (towards a neighbouring Sr)", "isotope": "75As", "quadrupole_coupling_size_MHz": 14.3, "highest_NQR_line_MHz": 7.15}}}, "structure": {"cell": {"a": 5.133, "c": 8.185}, "sites": [["Ra", "1a", 0, 0, 0], ["Sr", "2d", "1/3", "2/3", 0.3555], ["As", "2d", "1/3", "2/3", 0.7503]], "relaxed_in": "r²SCAN+rVV10", "starting_structure": "a guess, made by putting other elements into another crystal's structure, with its cell estimated from like compounds, by learned potentials and a fit to DFT's volumes"}, "ground_state": {"method": "r²SCAN+rVV10", "program": "dft", "energy_above_hull_meV_per_atom": 0, "magnetic_order": "none"}, "notes_on_the_results": {"notes": ["By Löwdin's projections, As's p orbital along the axis of Vzz holds 1.36 electrons, and the two across it 1.38 each on average. These counts move charge from anions to cations, so they compare only between sites with like neighbours, and to about 0.03 electron. In our tests an imbalance of under 0.2 electron followed the gradient poorly."]}, "run_times": {"this_property": ["r²SCAN+rVV10 single point with electric field gradients (5 atoms, 243 k-points): 27 s on 4 vCPUs (Intel Xeon).", "r²SCAN+rVV10 single point (5 atoms, 243 k-points): 34 s on 4 vCPUs (Intel Xeon).", "Together these used 4.1 vCPU-minutes."]}}